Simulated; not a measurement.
{"material": "amorphous In₈₀Sn₂₀ oxide", "nominal_atomic_percent": {"In": 30.77, "O": 61.54, "Sn": 7.69}, "how_its_cells_were_made": "The learned potential PET-MAD-S 1.6 cooled 6 melts of about 98 atoms (starting temperature 3300 to 4200 K) at 72 to 240 K/ps, with its pressure corrected to DFT's, to 45% of their starting temperature, and then to 300 K in a few ps. VASP, in r²SCAN+rVV10 without spin, then relaxed each glass's atoms and volume at 0 K. Springs kept the hot anions from pairing. So fast a quench leaves more disorder than a real glass has, and the composition may really crystallise or unmix.", "cell": "Number 5 of 6. One cell's values scatter about the glass's.", "atoms_in_the_cell": {"In": 30, "O": 61, "Sn": 8}, "structure": {"method": "A learned potential's quench, last relaxed in r²SCAN+rVV10 by our DFT code.", "cubic_cell_side_angstrom": 11.064, "positions_angstrom": {"In": [[8.57, 9.57, 2.26], [4.55, 7.13, 9.05], [0.22, 4.65, 2.16], [7.69, 9.27, 5.62], [8.71, 0.93, 4.8], [0.52, 9.88, 6.08], [4.99, 7.1, 5.18], [5.89, 8.57, 0.61], [8.11, 6.42, 3.85], [11.06, 6.37, 9.77], [6.03, 4.29, 9.61], [4.16, 4.02, 6.51], [6.86, 0.67, 10.69], [0.09, 8.08, 3.44], [0.46, 9.87, 10.65], [6.3, 1.25, 7.58], [8.48, 2.6, 2.38], [0.29, 0.13, 2.49], [1.36, 4.01, 8.2], [2.33, 7.68, 0.96], [2.95, 2.19, 2.47], [8.78, 3.45, 8.9], [3.02, 4.39, 11.06], [4.41, 9.94, 6.7], [3.18, 9.74, 3.35], [7.57, 3.68, 5.6], [0.69, 2.79, 5.1], [5.76, 4.81, 2.41], [8.14, 6.49, 7.41], [5.86, 0.59, 3.07]], "O": [[1.22, 1.7, 3.47], [0.47, 7.82, 5.6], [4.7, 6.6, 3.0], [7.9, 4.68, 10.43], [4.08, 7.7, 10.96], [10.06, 3.18, 1.25], [6.99, 7.35, 5.5], [9.14, 7.34, 10.14], [5.32, 10.36, 10.28], [9.07, 8.38, 4.0], [4.29, 0.69, 7.91], [6.54, 7.69, 9.8], [0.34, 0.89, 7.23], [7.91, 4.84, 2.17], [8.19, 8.49, 7.56], [7.8, 9.85, 0.29], [2.46, 2.74, 6.77], [2.2, 5.67, 1.48], [10.41, 6.07, 3.67], [2.34, 10.3, 6.85], [2.27, 10.69, 9.71], [1.74, 2.34, 9.41], [6.88, 1.58, 1.45], [4.62, 7.93, 7.23], [10.61, 9.24, 1.68], [2.04, 5.45, 9.52], [9.49, 10.52, 6.11], [1.05, 10.0, 4.05], [10.11, 9.88, 9.1], [9.36, 0.55, 2.79], [7.3, 10.35, 3.79], [8.45, 1.94, 7.04], [10.47, 6.0, 0.82], [8.85, 5.46, 5.66], [0.3, 4.27, 6.48], [10.7, 4.12, 9.54], [7.44, 4.62, 7.78], [6.71, 2.34, 9.38], [5.78, 2.88, 6.39], [2.28, 9.87, 1.34], [6.33, 10.72, 6.28], [3.89, 0.7, 3.65], [1.13, 7.97, 10.39], [4.39, 9.04, 4.8], [5.02, 4.65, 0.34], [1.58, 3.24, 0.97], [4.91, 9.97, 1.85], [9.65, 1.7, 9.65], [7.69, 10.93, 8.82], [4.55, 5.06, 8.41], [3.48, 5.65, 5.44], [9.67, 2.81, 4.53], [3.99, 3.89, 3.01], [10.3, 6.38, 7.78], [2.16, 7.64, 3.12], [6.46, 5.04, 4.41], [1.4, 4.45, 3.89], [7.15, 2.15, 4.05], [7.5, 7.47, 1.74], [0.35, 0.65, 0.5], [3.87, 1.63, 0.69]], "Sn": [[2.95, 5.64, 3.43], [10.76, 6.02, 5.81], [3.65, 10.83, 0.15], [2.3, 0.88, 8.06], [8.19, 8.98, 9.48], [0.15, 2.45, 10.79], [8.5, 6.11, 0.58], [9.54, 0.46, 8.03]]}}, "density": {"method": "The volume that VASP's r²SCAN+rVV10 gave after the learned potential's quench.", "known_error": "It was 4% from the measured density (root mean square) in 45 oxide glasses and dense films.", "g_per_cm3": 6.58}, "thermal_conductivity": {"method": "Calculated by the harmonic theory of Allen and Feldman, in r²SCAN+rVV10 without spin, by our plane-wave PAW DFT code. That relaxed the cell's atoms again at its volume, to 0.003 eV/Å, and found its force constants by perturbation theory, at 500 eV and Γ. They were interpolated to 4×4×4 wavevectors, with the long-ranged forces of the Born charges. A mode's diffusivity sums its couplings to the others by the heat flux, and we gave that sum's delta function a Gaussian's standard deviation of 0.99 meV, which is four spacings of the lower half of the modes. The modes have Bose–Einstein statistics, and the structure is frozen at every temperature. Anharmonicity, the long free paths of sound waves, any electrons' heat and a film's interfaces are left out.", "known_error": "It usually reads low, and it failed its check on films. For about 55 bulk oxide glasses at room temperature, it gave a median 0.8 of the measured value, and 0.65 to 1.1 for eight in ten. About a quarter of those were measured as diffusivities, which we multiplied by our own heat capacities. For 19 oxide and nitride films the median was 0.8 too, but that range was 0.5 to 1.6, and it predicted the changes between one laboratory's films no better than assuming none. In–Zn and In–Ga–Zn oxides read 0.45 to 0.75, and no oxide of Hf or Zr could be checked. Other temperatures are nearly unchecked, and the cold values can be much lower still, as Si₃N₄'s was at 100 K.", "cautions": ["Some of these results are doubtful; see the notes after them."], "at_300_k_w_per_m_k": 0.711, "along_x_y_and_z_at_300_k_w_per_m_k": [0.724, 0.712, 0.698], "by_temperature_w_per_m_k": {"100 K": 0.417, "150 K": 0.537, "200 K": 0.618, "250 K": 0.673, "300 K": 0.711, "400 K": 0.757, "500 K": 0.782, "600 K": 0.796}, "notes_on_the_results": {"cautions": ["In this cell, some interpolated modes away from Γ are imaginary, and are left out."]}}, "dielectric_response": {"method": "Perturbation theory in r²SCAN+rVV10 by our DFT code, on a shifted 2×2×2 mesh, with the ions' part from the harmonic modes at Γ. One soft mode can dominate that part in a cell.", "known_error": "These weren't themselves checked against measurements. In 356 oxide cells both constants were a median 2% above those of a method in VASP, whose static constant erred by about 25% against measured oxides. That one was 1.6 to 1.8 times too high for five of nine films with much La or Zr, and only 0.4 to 0.6 of the four highest measured constants, those of Nb₂O₅, SrTa₂O₆, LaLuO₃ and a bismuth borate.", "electronic_dielectric_constant": 4.44, "static_dielectric_constant": 16.5, "mean_born_charges_e": {"In": 3.24, "O": -2.12, "Sn": 3.99}}, "notes_on_the_results": {"remarks": ["2 of the 6 melts showed Bragg peaks at first, and ended amorphous only when cooled again, faster."]}, "run_times": ["r²SCAN+rVV10 relaxation, perturbation theory with a field and Allen–Feldman sums in our DFT code (99 atoms): 700 s on 16 vCPUs (AMD EPYC)."]}